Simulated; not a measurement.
{"series": "A free film of polar orthorhombic (Pca2₁) HfO2 with (101) faces, in a 1×2 cell, at its crystal's own lattice, with 1 × (O²⁻ added on the polarisation's positive face and O²⁻ taken off on its negative one) in the cell", "what_changes": "the thickness", "about": "These values are gathered from the members' own records, and the series may have further members that aren't given here. A pair of members is compared in the methods that have both. The methods disagree on it if two put it in opposite orders, each by more than any stated margin, and it's otherwise too close to tell if one is within that margin. Signs are counted likewise. A percentage is null where the mean size is within the margin. Agreement between methods doesn't show that they're right.", "quantities": [{"quantity": "the mean surface energy of its two faces, in J/m²", "methods_and_checks": ["Single points, in VASP unless another code is named, on r²SCAN+rVV10 structures that the learned potential PET-MAD searched, at 0 K with static nuclei. One-shot HSE06 is HSE06's energy and levels on r²SCAN+rVV10's orbitals, without self-consistency. It hasn't been checked against measurements. A search with twice the effort, from another seed, found a lower form, by over 0.02 J/m², in 3 of 34 films with an ending or moved ions that keep their phase. The largest gain was 0.09 J/m², or 8% of their mean surface energy. The records give the forms so found, but a film with no such start may have missed as much."], "members": [{"member": "4 layers", "note": "A film that we count as having left this phase is 0.14 J/m² lower in r²SCAN+rVV10. Any faces with which it leaves its phase are passed over, so its faces needn't be those that it has at other thicknesses. The bare film that its change counts from is only metastable, 0.19 J/m² over one that has left the phase, in r²SCAN+rVV10. Its polar shift is only rough, and can be off by up to 40% of the crystal's. It's taken from its middle cations' bonded anions alone, as the film is too thin or too rearranged for their whole cages.", "r²SCAN+rVV10": 2.119, "r²SCAN": 1.866, "PBEsol": 1.744, "LDA": 2.001, "one-shot HSE06": 1.725, "HSE06": 1.719}, {"member": "6 layers", "note": "The bare film that its change counts from is only metastable, 0.08 J/m² over one that has left the phase, in r²SCAN+rVV10.", "r²SCAN+rVV10": 2.138, "r²SCAN": 1.879, "PBEsol": 1.753, "LDA": 2.0, "one-shot HSE06": 1.729, "HSE06": 1.723}, {"member": "8 layers", "note": "The bare film that its change counts from is only metastable, 0.27 J/m² over one that has left the phase, in r²SCAN+rVV10.", "r²SCAN+rVV10": 2.168, "r²SCAN": 1.905, "PBEsol": 1.781, "LDA": 2.028, "one-shot HSE06": 1.756}, {"member": "12 layers", "note": "The bare film that its change counts from is only metastable, 0.42 J/m² over one that has left the phase, in r²SCAN+rVV10.", "r²SCAN+rVV10": 2.172, "r²SCAN": 1.909, "PBEsol": 1.784, "LDA": 2.028, "one-shot HSE06": 1.762}], "agreement": {"margin": 0.02, "all methods": {"on_each_member's_sign": {"agree": 4, "disagree": 0}, "on_each_pair's_order": {"agree": 4, "disagree": 0, "too_close_to_tell": 2}}, "r²SCAN against r²SCAN+rVV10": {"on_each_member's_sign": {"agree": 4, "disagree": 0}, "on_each_pair's_order": {"agree": 4, "disagree": 0, "too_close_to_tell": 2}, "mean_difference": -0.26, "mean_absolute_difference_as_percent_of_the_mean_size": 12.1, "mean_absolute_difference_in_changes_between_members_as_percent_of_their_mean_size": 18.0}, "PBEsol against r²SCAN+rVV10": {"on_each_member's_sign": {"agree": 4, "disagree": 0}, "on_each_pair's_order": {"agree": 4, "disagree": 0, "too_close_to_tell": 2}, "mean_difference": -0.384, "mean_absolute_difference_as_percent_of_the_mean_size": 17.9, "mean_absolute_difference_in_changes_between_members_as_percent_of_their_mean_size": 21.7}, "LDA against r²SCAN+rVV10": {"on_each_member's_sign": {"agree": 4, "disagree": 0}, "on_each_pair's_order": {"agree": 4, "disagree": 0, "too_close_to_tell": 2}, "mean_difference": -0.135, "mean_absolute_difference_as_percent_of_the_mean_size": 6.3, "mean_absolute_difference_in_changes_between_members_as_percent_of_their_mean_size": 42.3}, "one-shot HSE06 against r²SCAN+rVV10": {"on_each_member's_sign": {"agree": 4, "disagree": 0}, "on_each_pair's_order": {"agree": 4, "disagree": 0, "too_close_to_tell": 2}, "mean_difference": -0.406, "mean_absolute_difference_as_percent_of_the_mean_size": 18.9, "mean_absolute_difference_in_changes_between_members_as_percent_of_their_mean_size": 29.1}, "HSE06 against r²SCAN+rVV10": {"on_each_member's_sign": {"agree": 2, "disagree": 0}, "on_each_pair's_order": {"agree": 0, "disagree": 0, "too_close_to_tell": 1}, "mean_difference": -0.407, "mean_absolute_difference_as_percent_of_the_mean_size": 19.1, "mean_absolute_difference_in_changes_between_members_as_percent_of_their_mean_size": null}}}, {"quantity": "the film's energy over the compound's usual crystal, in meV per cation", "methods_and_checks": ["Single points, in VASP unless another code is named, on r²SCAN+rVV10 structures that the learned potential PET-MAD searched, at 0 K with static nuclei. One-shot HSE06 is HSE06's energy and levels on r²SCAN+rVV10's orbitals, without self-consistency. It hasn't been checked against measurements. A search with twice the effort, from another seed, found a lower form, by over 0.02 J/m², in 3 of 34 films with an ending or moved ions that keep their phase. The largest gain was 0.09 J/m², or 8% of their mean surface energy. The records give the forms so found, but a film with no such start may have missed as much."], "members": [{"member": "4 layers", "note": "A film that we count as having left this phase is 0.14 J/m² lower in r²SCAN+rVV10. Any faces with which it leaves its phase are passed over, so its faces needn't be those that it has at other thicknesses. The bare film that its change counts from is only metastable, 0.19 J/m² over one that has left the phase, in r²SCAN+rVV10. Its polar shift is only rough, and can be off by up to 40% of the crystal's. It's taken from its middle cations' bonded anions alone, as the film is too thin or too rearranged for their whole cages.", "r²SCAN+rVV10": 1248.2, "r²SCAN": 1121.3, "PBEsol": 1050.4, "LDA": 1185.0, "one-shot HSE06": 1051.4, "HSE06": 1048.6}, {"member": "6 layers", "note": "The bare film that its change counts from is only metastable, 0.08 J/m² over one that has left the phase, in r²SCAN+rVV10.", "r²SCAN+rVV10": 854.5, "r²SCAN": 773.1, "PBEsol": 723.5, "LDA": 805.7, "one-shot HSE06": 726.6, "HSE06": 725.0}, {"member": "8 layers", "note": "The bare film that its change counts from is only metastable, 0.27 J/m² over one that has left the phase, in r²SCAN+rVV10.", "r²SCAN+rVV10": 660.5, "r²SCAN": 602.5, "PBEsol": 565.6, "LDA": 624.5, "one-shot HSE06": 570.5}, {"member": "12 layers", "note": "The bare film that its change counts from is only metastable, 0.42 J/m² over one that has left the phase, in r²SCAN+rVV10.", "r²SCAN+rVV10": 456.0, "r²SCAN": 423.0, "PBEsol": 397.6, "LDA": 432.6, "one-shot HSE06": 405.4}], "agreement": {"margin": 3.0, "all methods": {"on_each_member's_sign": {"agree": 4, "disagree": 0}, "on_each_pair's_order": {"agree": 6, "disagree": 0}}, "r²SCAN against r²SCAN+rVV10": {"on_each_member's_sign": {"agree": 4, "disagree": 0}, "on_each_pair's_order": {"agree": 6, "disagree": 0}, "mean_difference": -74.8, "mean_absolute_difference_as_percent_of_the_mean_size": 9.3, "mean_absolute_difference_in_changes_between_members_as_percent_of_their_mean_size": 11.9}, "PBEsol against r²SCAN+rVV10": {"on_each_member's_sign": {"agree": 4, "disagree": 0}, "on_each_pair's_order": {"agree": 6, "disagree": 0}, "mean_difference": -121.0, "mean_absolute_difference_as_percent_of_the_mean_size": 15.0, "mean_absolute_difference_in_changes_between_members_as_percent_of_their_mean_size": 17.7}, "LDA against r²SCAN+rVV10": {"on_each_member's_sign": {"agree": 4, "disagree": 0}, "on_each_pair's_order": {"agree": 6, "disagree": 0}, "mean_difference": -42.8, "mean_absolute_difference_as_percent_of_the_mean_size": 5.3, "mean_absolute_difference_in_changes_between_members_as_percent_of_their_mean_size": 5.1}, "one-shot HSE06 against r²SCAN+rVV10": {"on_each_member's_sign": {"agree": 4, "disagree": 0}, "on_each_pair's_order": {"agree": 6, "disagree": 0}, "mean_difference": -116.0, "mean_absolute_difference_as_percent_of_the_mean_size": 14.5, "mean_absolute_difference_in_changes_between_members_as_percent_of_their_mean_size": 18.5}, "HSE06 against r²SCAN+rVV10": {"on_each_member's_sign": {"agree": 2, "disagree": 0}, "on_each_pair's_order": {"agree": 1, "disagree": 0}, "mean_difference": -165.0, "mean_absolute_difference_as_percent_of_the_mean_size": 15.7, "mean_absolute_difference_in_changes_between_members_as_percent_of_their_mean_size": 17.8}}}, {"quantity": "the film's gap, in eV", "methods_and_checks": ["Single points, in VASP unless another code is named, on r²SCAN+rVV10 structures that the learned potential PET-MAD searched, at 0 K with static nuclei. One-shot HSE06 is HSE06's energy and levels on r²SCAN+rVV10's orbitals, without self-consistency. The crystals' ionisation energies in HSE06, one-shot or self-consistent, against 9 from photoemission on oxides and GaN: 7% off on average (our mark is 10%), and 3 are too large in size; the changes between them are 71% off (mark 50%), and 24 of 27 go the right way. This missed our marks. A search with twice the effort, from another seed, found a lower form, by over 0.02 J/m², in 3 of 34 films with an ending or moved ions that keep their phase. The largest gain was 0.09 J/m², or 8% of their mean surface energy. The records give the forms so found, but a film with no such start may have missed as much. One-shot gaps are wider than self-consistent ones by 10% in TiO2, 32% in CeO2, and within 5% of them in our other compounds that had both."], "members": [{"member": "4 layers", "note": "A film that we count as having left this phase is 0.14 J/m² lower in r²SCAN+rVV10. Any faces with which it leaves its phase are passed over, so its faces needn't be those that it has at other thicknesses. The bare film that its change counts from is only metastable, 0.19 J/m² over one that has left the phase, in r²SCAN+rVV10. Its polar shift is only rough, and can be off by up to 40% of the crystal's. It's taken from its middle cations' bonded anions alone, as the film is too thin or too rearranged for their whole cages.", "r²SCAN+rVV10": 3.32, "one-shot HSE06": 4.41, "HSE06": 4.3}, {"member": "6 layers", "note": "The bare film that its change counts from is only metastable, 0.08 J/m² over one that has left the phase, in r²SCAN+rVV10.", "r²SCAN+rVV10": 3.98, "one-shot HSE06": 5.2, "HSE06": 5.06}, {"member": "8 layers", "note": "The bare film that its change counts from is only metastable, 0.27 J/m² over one that has left the phase, in r²SCAN+rVV10.", "r²SCAN+rVV10": 4.12, "one-shot HSE06": 5.26}, {"member": "12 layers", "note": "The bare film that its change counts from is only metastable, 0.42 J/m² over one that has left the phase, in r²SCAN+rVV10.", "r²SCAN+rVV10": 3.97, "one-shot HSE06": 5.1}], "agreement": {"margin": 0.05, "all methods": {"on_each_member's_sign": {"agree": 4, "disagree": 0}, "on_each_pair's_order": {"agree": 5, "disagree": 0, "too_close_to_tell": 1}}, "one-shot HSE06 against r²SCAN+rVV10": {"on_each_member's_sign": {"agree": 4, "disagree": 0}, "on_each_pair's_order": {"agree": 5, "disagree": 0, "too_close_to_tell": 1}, "mean_difference": 1.15, "mean_absolute_difference_as_percent_of_the_mean_size": 29.8, "mean_absolute_difference_in_changes_between_members_as_percent_of_their_mean_size": 16.6}, "HSE06 against r²SCAN+rVV10": {"on_each_member's_sign": {"agree": 2, "disagree": 0}, "on_each_pair's_order": {"agree": 1, "disagree": 0}, "mean_difference": 1.03, "mean_absolute_difference_as_percent_of_the_mean_size": 28.2, "mean_absolute_difference_in_changes_between_members_as_percent_of_their_mean_size": 15.2}}}, {"quantity": "the crystal's ionisation energy through the film's faces, as their mean, in eV", "methods_and_checks": ["Single points, in VASP unless another code is named, on r²SCAN+rVV10 structures that the learned potential PET-MAD searched, at 0 K with static nuclei. One-shot HSE06 is HSE06's energy and levels on r²SCAN+rVV10's orbitals, without self-consistency. The crystals' ionisation energies in HSE06, one-shot or self-consistent, against 9 from photoemission on oxides and GaN: 7% off on average (our mark is 10%), and 3 are too large in size; the changes between them are 71% off (mark 50%), and 24 of 27 go the right way. This missed our marks. A search with twice the effort, from another seed, found a lower form, by over 0.02 J/m², in 3 of 34 films with an ending or moved ions that keep their phase. The largest gain was 0.09 J/m², or 8% of their mean surface energy. The records give the forms so found, but a film with no such start may have missed as much. One-shot gaps are wider than self-consistent ones by 10% in TiO2, 32% in CeO2, and within 5% of them in our other compounds that had both."], "members": [{"member": "4 layers", "note": "A film that we count as having left this phase is 0.14 J/m² lower in r²SCAN+rVV10. Any faces with which it leaves its phase are passed over, so its faces needn't be those that it has at other thicknesses. The bare film that its change counts from is only metastable, 0.19 J/m² over one that has left the phase, in r²SCAN+rVV10. Its polar shift is only rough, and can be off by up to 40% of the crystal's. It's taken from its middle cations' bonded anions alone, as the film is too thin or too rearranged for their whole cages.", "r²SCAN+rVV10": 7.04, "one-shot HSE06": 7.79, "HSE06": 7.75}, {"member": "6 layers", "note": "The bare film that its change counts from is only metastable, 0.08 J/m² over one that has left the phase, in r²SCAN+rVV10.", "r²SCAN+rVV10": 6.88, "one-shot HSE06": 7.63, "HSE06": 7.59}, {"member": "8 layers", "note": "The bare film that its change counts from is only metastable, 0.27 J/m² over one that has left the phase, in r²SCAN+rVV10.", "r²SCAN+rVV10": 6.87, "one-shot HSE06": 7.62}, {"member": "12 layers", "note": "The bare film that its change counts from is only metastable, 0.42 J/m² over one that has left the phase, in r²SCAN+rVV10.", "r²SCAN+rVV10": 6.84, "one-shot HSE06": 7.59}], "agreement": {"margin": 0.05, "all methods": {"on_each_member's_sign": {"agree": 4, "disagree": 0}, "on_each_pair's_order": {"agree": 3, "disagree": 0, "too_close_to_tell": 3}}, "one-shot HSE06 against r²SCAN+rVV10": {"on_each_member's_sign": {"agree": 4, "disagree": 0}, "on_each_pair's_order": {"agree": 3, "disagree": 0, "too_close_to_tell": 3}, "mean_difference": 0.75, "mean_absolute_difference_as_percent_of_the_mean_size": 10.9, "mean_absolute_difference_in_changes_between_members_as_percent_of_their_mean_size": 0.0}, "HSE06 against r²SCAN+rVV10": {"on_each_member's_sign": {"agree": 2, "disagree": 0}, "on_each_pair's_order": {"agree": 1, "disagree": 0}, "mean_difference": 0.71, "mean_absolute_difference_as_percent_of_the_mean_size": 10.2, "mean_absolute_difference_in_changes_between_members_as_percent_of_their_mean_size": 0.0}}}, {"quantity": "the energy of the change from the bare film, in eV for each pair of charges", "methods_and_checks": ["Single points, in VASP unless another code is named, on r²SCAN+rVV10 structures that the learned potential PET-MAD searched, at 0 K with static nuclei. One-shot HSE06 is HSE06's energy and levels on r²SCAN+rVV10's orbitals, without self-consistency. It hasn't been checked against measurements. A search with twice the effort, from another seed, found a lower form, by over 0.02 J/m², in 3 of 34 films with an ending or moved ions that keep their phase. The largest gain was 0.09 J/m², or 8% of their mean surface energy. The records give the forms so found, but a film with no such start may have missed as much."], "members": [{"member": "4 layers", "note": "A film that we count as having left this phase is 0.14 J/m² lower in r²SCAN+rVV10. Any faces with which it leaves its phase are passed over, so its faces needn't be those that it has at other thicknesses. The bare film that its change counts from is only metastable, 0.19 J/m² over one that has left the phase, in r²SCAN+rVV10. Its polar shift is only rough, and can be off by up to 40% of the crystal's. It's taken from its middle cations' bonded anions alone, as the film is too thin or too rearranged for their whole cages.", "r²SCAN+rVV10": -0.686, "r²SCAN": -0.731, "PBEsol": -0.58, "LDA": -0.165, "one-shot HSE06": -0.615, "HSE06": -0.603}, {"member": "6 layers", "note": "The bare film that its change counts from is only metastable, 0.08 J/m² over one that has left the phase, in r²SCAN+rVV10.", "r²SCAN+rVV10": -1.864, "r²SCAN": -1.858, "PBEsol": -1.797, "LDA": -1.763, "one-shot HSE06": -1.852, "HSE06": -1.837}, {"member": "8 layers", "note": "The bare film that its change counts from is only metastable, 0.27 J/m² over one that has left the phase, in r²SCAN+rVV10.", "r²SCAN+rVV10": -1.831, "r²SCAN": -1.759, "PBEsol": -1.719, "LDA": -1.618, "one-shot HSE06": -1.592}, {"member": "12 layers", "note": "The bare film that its change counts from is only metastable, 0.42 J/m² over one that has left the phase, in r²SCAN+rVV10.", "r²SCAN+rVV10": -3.147, "r²SCAN": -2.944, "PBEsol": -2.966, "LDA": -3.029, "one-shot HSE06": -2.643}], "agreement": {"margin": 0.03, "all methods": {"on_each_member's_sign": {"agree": 4, "disagree": 0}, "on_each_pair's_order": {"agree": 6, "disagree": 0}}, "r²SCAN against r²SCAN+rVV10": {"on_each_member's_sign": {"agree": 4, "disagree": 0}, "on_each_pair's_order": {"agree": 6, "disagree": 0}, "mean_difference": 0.059, "mean_absolute_difference_as_percent_of_the_mean_size": 4.3, "mean_absolute_difference_in_changes_between_members_as_percent_of_their_mean_size": 10.9}, "PBEsol against r²SCAN+rVV10": {"on_each_member's_sign": {"agree": 4, "disagree": 0}, "on_each_pair's_order": {"agree": 6, "disagree": 0}, "mean_difference": 0.116, "mean_absolute_difference_as_percent_of_the_mean_size": 6.2, "mean_absolute_difference_in_changes_between_members_as_percent_of_their_mean_size": 4.7}, "LDA against r²SCAN+rVV10": {"on_each_member's_sign": {"agree": 4, "disagree": 0}, "on_each_pair's_order": {"agree": 6, "disagree": 0}, "mean_difference": 0.238, "mean_absolute_difference_as_percent_of_the_mean_size": 12.7, "mean_absolute_difference_in_changes_between_members_as_percent_of_their_mean_size": 18.3}, "one-shot HSE06 against r²SCAN+rVV10": {"on_each_member's_sign": {"agree": 4, "disagree": 0}, "on_each_pair's_order": {"agree": 6, "disagree": 0}, "mean_difference": 0.206, "mean_absolute_difference_as_percent_of_the_mean_size": 11.0, "mean_absolute_difference_in_changes_between_members_as_percent_of_their_mean_size": 22.2}, "HSE06 against r²SCAN+rVV10": {"on_each_member's_sign": {"agree": 2, "disagree": 0}, "on_each_pair's_order": {"agree": 1, "disagree": 0}, "mean_difference": 0.055, "mean_absolute_difference_as_percent_of_the_mean_size": 4.3, "mean_absolute_difference_in_changes_between_members_as_percent_of_their_mean_size": 4.8}}}, {"quantity": "the mean surface stress, in N/m", "methods_and_checks": ["Single points, in VASP unless another code is named, on r²SCAN+rVV10 structures that the learned potential PET-MAD searched, at 0 K with static nuclei. One-shot HSE06 is HSE06's energy and levels on r²SCAN+rVV10's orbitals, without self-consistency. It hasn't been checked against measurements. A search with twice the effort, from another seed, found a lower form, by over 0.02 J/m², in 3 of 34 films with an ending or moved ions that keep their phase. The largest gain was 0.09 J/m², or 8% of their mean surface energy. The records give the forms so found, but a film with no such start may have missed as much."], "members": [{"member": "4 layers", "note": "A film that we count as having left this phase is 0.14 J/m² lower in r²SCAN+rVV10. Any faces with which it leaves its phase are passed over, so its faces needn't be those that it has at other thicknesses. The bare film that its change counts from is only metastable, 0.19 J/m² over one that has left the phase, in r²SCAN+rVV10. Its polar shift is only rough, and can be off by up to 40% of the crystal's. It's taken from its middle cations' bonded anions alone, as the film is too thin or too rearranged for their whole cages.", "r²SCAN+rVV10": 2.61}, {"member": "6 layers", "note": "The bare film that its change counts from is only metastable, 0.08 J/m² over one that has left the phase, in r²SCAN+rVV10.", "r²SCAN+rVV10": 1.48}, {"member": "8 layers", "note": "The bare film that its change counts from is only metastable, 0.27 J/m² over one that has left the phase, in r²SCAN+rVV10.", "r²SCAN+rVV10": 1.29}, {"member": "12 layers", "note": "The bare film that its change counts from is only metastable, 0.42 J/m² over one that has left the phase, in r²SCAN+rVV10.", "r²SCAN+rVV10": 1.26}]}, {"quantity": "the vacuum's level beside the polarisation's negative face, over that beside its positive one, in eV", "methods_and_checks": ["Single points, in VASP unless another code is named, on r²SCAN+rVV10 structures that the learned potential PET-MAD searched, at 0 K with static nuclei. One-shot HSE06 is HSE06's energy and levels on r²SCAN+rVV10's orbitals, without self-consistency. It hasn't been checked against measurements. A search with twice the effort, from another seed, found a lower form, by over 0.02 J/m², in 3 of 34 films with an ending or moved ions that keep their phase. The largest gain was 0.09 J/m², or 8% of their mean surface energy. The records give the forms so found, but a film with no such start may have missed as much."], "members": [{"member": "4 layers", "note": "A film that we count as having left this phase is 0.14 J/m² lower in r²SCAN+rVV10. Any faces with which it leaves its phase are passed over, so its faces needn't be those that it has at other thicknesses. The bare film that its change counts from is only metastable, 0.19 J/m² over one that has left the phase, in r²SCAN+rVV10. Its polar shift is only rough, and can be off by up to 40% of the crystal's. It's taken from its middle cations' bonded anions alone, as the film is too thin or too rearranged for their whole cages.", "r²SCAN+rVV10": 0.02, "r²SCAN": 0.02, "PBEsol": 0.0, "LDA": 0.0}, {"member": "6 layers", "note": "The bare film that its change counts from is only metastable, 0.08 J/m² over one that has left the phase, in r²SCAN+rVV10.", "r²SCAN+rVV10": -0.27, "r²SCAN": -0.27, "PBEsol": -0.25, "LDA": -0.24}, {"member": "8 layers", "note": "The bare film that its change counts from is only metastable, 0.27 J/m² over one that has left the phase, in r²SCAN+rVV10.", "r²SCAN+rVV10": -0.63, "r²SCAN": -0.63, "PBEsol": -0.57, "LDA": -0.55}, {"member": "12 layers", "note": "The bare film that its change counts from is only metastable, 0.42 J/m² over one that has left the phase, in r²SCAN+rVV10.", "r²SCAN+rVV10": -0.82, "r²SCAN": -0.83, "PBEsol": -0.74, "LDA": -0.71}], "agreement": {"margin": 0.05, "all methods": {"on_each_member's_sign": {"agree": 3, "disagree": 0, "too_close_to_tell": 1}, "on_each_pair's_order": {"agree": 6, "disagree": 0}}, "r²SCAN against r²SCAN+rVV10": {"on_each_member's_sign": {"agree": 3, "disagree": 0, "too_close_to_tell": 1}, "on_each_pair's_order": {"agree": 6, "disagree": 0}, "mean_difference": -0.0025, "mean_absolute_difference_as_percent_of_the_mean_size": 0.6, "mean_absolute_difference_in_changes_between_members_as_percent_of_their_mean_size": 1.0}, "PBEsol against r²SCAN+rVV10": {"on_each_member's_sign": {"agree": 3, "disagree": 0, "too_close_to_tell": 1}, "on_each_pair's_order": {"agree": 6, "disagree": 0}, "mean_difference": 0.035, "mean_absolute_difference_as_percent_of_the_mean_size": 10.3, "mean_absolute_difference_in_changes_between_members_as_percent_of_their_mean_size": 11.8}, "LDA against r²SCAN+rVV10": {"on_each_member's_sign": {"agree": 3, "disagree": 0, "too_close_to_tell": 1}, "on_each_pair's_order": {"agree": 6, "disagree": 0}, "mean_difference": 0.05, "mean_absolute_difference_as_percent_of_the_mean_size": 13.8, "mean_absolute_difference_in_changes_between_members_as_percent_of_their_mean_size": 15.3}}}, {"quantity": "the polar shift in the film's middle, as a percentage of the crystal's", "methods_and_checks": ["Single points, in VASP unless another code is named, on r²SCAN+rVV10 structures that the learned potential PET-MAD searched, at 0 K with static nuclei. One-shot HSE06 is HSE06's energy and levels on r²SCAN+rVV10's orbitals, without self-consistency. It hasn't been checked against measurements. A search with twice the effort, from another seed, found a lower form, by over 0.02 J/m², in 3 of 34 films with an ending or moved ions that keep their phase. The largest gain was 0.09 J/m², or 8% of their mean surface energy. The records give the forms so found, but a film with no such start may have missed as much."], "members": [{"member": "4 layers", "note": "A film that we count as having left this phase is 0.14 J/m² lower in r²SCAN+rVV10. Any faces with which it leaves its phase are passed over, so its faces needn't be those that it has at other thicknesses. The bare film that its change counts from is only metastable, 0.19 J/m² over one that has left the phase, in r²SCAN+rVV10. Its polar shift is only rough, and can be off by up to 40% of the crystal's. It's taken from its middle cations' bonded anions alone, as the film is too thin or too rearranged for their whole cages."}, {"member": "6 layers", "note": "The bare film that its change counts from is only metastable, 0.08 J/m² over one that has left the phase, in r²SCAN+rVV10.", "r²SCAN+rVV10": 112.0}, {"member": "8 layers", "note": "The bare film that its change counts from is only metastable, 0.27 J/m² over one that has left the phase, in r²SCAN+rVV10.", "r²SCAN+rVV10": 106.0}, {"member": "12 layers", "note": "The bare film that its change counts from is only metastable, 0.42 J/m² over one that has left the phase, in r²SCAN+rVV10.", "r²SCAN+rVV10": 105.0}]}]}